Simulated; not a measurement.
{"material": "LuPdGa", "space_group": "Pnma (62)", "method": "Plane-wave PAW DFT in our DFT code, on a perfect, fully ordered crystal, which may really be disordered, or stable only at another pressure or temperature. The main method, r²SCAN, relaxed it at 0 K within its space group, and searched its primitive cell for a lower electronic or magnetic state. Its Fermi surface is in r²SCAN, PBEsol, LAK (the meta-GGA of Lebeda, Aschebrock and Kümmel), HSE06 and r²SCAN with spin–orbit coupling, all from that structure and any moments, with no further search. Spin–orbit coupling is left out unless it's named. The interpolated bands were cut into sheets at a row of energies, for a thermal mean at 295 K, and Chambers's formula was summed over the electrons' semiclassical orbits on them, without magnetic breakdown. Except in any section on phonons, the scattering isn't calculated. Every state is assumed to have either the same mean free path λ or the same relaxation time, whose size then cancels from the weak-field Hall coefficient. In r²SCAN with spin–orbit coupling the sheets are the program's coarser ones, since the run with the usual ones failed. The Hall tensors for assumed scattering in r²SCAN with spin–orbit coupling, at 295 K, and any bands' parts of them, come instead from further runs, in which our own code summed the weak-field limit of Chambers's formula over the sheets' triangles, with no orbits. Those sheets were cut at the usual accuracy.", "definitions": "The Hall tensor R is that of E = (R B) × J, and is negative for electrons. Its mean is a third of its trace. The Hall density is 1/|eR|, from that mean, and counts the carriers only for a single round pocket. ρλ is the resistivity times an equal path, and its mean is that of the mean conductivity. The Hall mobility is the size of the mean R over the mean resistivity, so in an anisotropic metal it mixes directions. It's left out where the anisotropy is extreme, or puts it above the mobility for every choice of axes. The ballistic conductance is per area of the named plane. x lies along a, y in the plane of a and b, and z at right angles to both.", "tests": "Our tests, as shares of a Hall tensor's largest component (or of 0.5e-10 m³/C, if that is more), for assumed scattering: in the main method, finer meshes and sheets moved about 4,000 metals' tensors at 0 K by a median 0.3%, about one in 100 by over 10%, and the worst by 56%. Our own sum over the triangles stands in for the orbits where the usual sheets failed, where ρλ differs over tenfold between directions, or where the tensors at 0 and 295 K lie very far apart. In PBEsol, VASP with BoltzTraP2 repeated 131 cells of up to 8 atoms within a median 2.5% for equal paths and 5% for equal times, though a tenth were over about 20% off, and the worst 73%. The finer settings moved the mean transverse magnetoresistance at 100 T nm by a median 0.3% of itself and up to 20%, where it's over 0.001%. HSE06's k-mesh is twice as coarse as the others', and neither it nor the phonons' meshes were tested.", "lab_check": "Our Hall coefficients missed their lab check, which was fixed beforehand for equal paths. In 15 nonmagnetic compounds at room temperature, two of them silicides and none an aluminide, the main method's differed from the measured ones by a median 59%, with one sign wrong, and 5 of 14 elements' signs were wrong too. For equal times the compounds' differed by 57%, with no sign wrong. With the phonons' own scattering they differed by 39%, with no sign wrong, in the 14 that gave a value. Most of the measurements are of films or were read off figures, and three doubtful ones were left out. Other studies of three of our worst misses, which we looked for only afterwards, differ from those used by up to tenfold and lie nearer to ours, so these figures may overstate our errors up to twofold.", "series": ["Crystals in Pnma with 4 Ga, 4 Pd and 4 X in the primitive cell: Hall coefficients", "Crystals in Pnma with 4 Ga, 4 Lu and 4 X in the primitive cell: Hall coefficients"], "doubts": ["Some of these results are doubtful; see the notes after them."], "with_the_phonons'_scattering": "Its phonons weren't calculated, so its stability is unchecked too.", "Hall_coefficient_at_295_K_for_assumed_scattering_1e-10_m3_C": {"r²SCAN": {"equal_mean_free_paths": {"field along a": 0.788, "field along b": -0.102, "field along c": -0.352, "mean": 0.111}, "equal_relaxation_times": {"field along a": 2.35, "field along b": 0.157, "field along c": -0.126, "mean": 0.795}}, "PBEsol": {"equal_mean_free_paths": {"field along a": 0.098, "field along b": -0.497, "field along c": -0.326, "mean": -0.242}, "equal_relaxation_times": {"field along a": 1.62, "field along b": 0.343, "field along c": 0.08, "mean": 0.68}}, "LAK": {"equal_mean_free_paths": {"field along a": 0.832, "field along b": 0.047, "field along c": -0.426, "mean": 0.151}, "equal_relaxation_times": {"field along a": 2.52, "field along b": -0.016, "field along c": -0.294, "mean": 0.738}}, "HSE06": {"equal_mean_free_paths": {"field along a": 1.44, "field along b": 0.067, "field along c": -0.334, "mean": 0.392}, "equal_relaxation_times": {"field along a": 3.01, "field along b": 0.251, "field along c": -0.102, "mean": 1.05}}, "r²SCAN with spin–orbit coupling": {"equal_mean_free_paths": {"field along a": 0.715, "field along b": 0.13, "field along c": -0.462, "mean": 0.128}, "equal_relaxation_times": {"field along a": 2.19, "field along b": 0.261, "field along c": -0.291, "mean": 0.72}}}, "its_mean_for_equal_paths": {"sign": "The methods disagree on its sign.", "range_across_methods_1e-10_m3_C": 0.634, "as_percent_of_their_mean_size": 310.0, "equal_times_give_the_opposite_sign_in": ["PBEsol"]}, "from_that_mean": {"r²SCAN": {"sign": "as of holes", "Hall_density_1e22_per_cm3": 56.1, "Hall_density_per_atom": 10.4, "Hall_mobility_for_each_nm_of_path_cm2_V_s": 0.0807}, "LAK": {"sign": "as of holes", "Hall_density_1e22_per_cm3": 41.3, "Hall_density_per_atom": 7.69, "Hall_mobility_for_each_nm_of_path_cm2_V_s": 0.109}, "HSE06": {"sign": "as of holes", "Hall_density_1e22_per_cm3": 15.9, "Hall_density_per_atom": 2.97, "Hall_mobility_for_each_nm_of_path_cm2_V_s": 0.278}, "r²SCAN with spin–orbit coupling": {"sign": "as of holes", "Hall_density_1e22_per_cm3": 48.8, "Hall_density_per_atom": 9.08, "Hall_mobility_for_each_nm_of_path_cm2_V_s": 0.0909}}, "by_band_in_r²SCAN_for_equal_paths": {"about": "The bands near the Fermi level, upwards in energy, but for those with next to no part. Two that a screw axis sticks together on a face of the zone count as one.", "bands": [{"percent_of_the_conductivity": 8.8, "part_of_the_mean_Hall_coefficient_1e-10_m3_C": 1.06}, {"percent_of_the_conductivity": 47.2, "part_of_the_mean_Hall_coefficient_1e-10_m3_C": 1.32}, {"percent_of_the_conductivity": 35.0, "part_of_the_mean_Hall_coefficient_1e-10_m3_C": -1.2}, {"percent_of_the_conductivity": 9.1, "part_of_the_mean_Hall_coefficient_1e-10_m3_C": -1.07}]}, "magnetoresistance": {"about": "The rise of the resistivity in a field, in % and to no finer than 0.001, for equal paths. It depends only on the field times the path. A mean is over fields and currents along x, y and z. These values have no lab check.", "transverse_mean": {"r²SCAN": {"100 T nm": 2.4, "1000 T nm": 51.0}, "PBEsol": {"100 T nm": 2.3, "1000 T nm": 51.0}, "LAK": {"100 T nm": 2.3, "1000 T nm": 50.0}, "HSE06": {"100 T nm": 2.3, "1000 T nm": 50.0}, "r²SCAN with spin–orbit coupling": {"100 T nm": 3.4, "1000 T nm": 65.0}}, "longitudinal_mean": {"r²SCAN": {"100 T nm": 1.2, "1000 T nm": 20.0}, "PBEsol": {"100 T nm": 1.3, "1000 T nm": 21.0}, "LAK": {"100 T nm": 1.2, "1000 T nm": 19.0}, "HSE06": {"100 T nm": 1.1, "1000 T nm": 19.0}, "r²SCAN with spin–orbit coupling": {"100 T nm": 1.1, "1000 T nm": 16.0}}, "in_r²SCAN_at_100_T_nm": {"field along x": {"current along x": 0.79, "current along y": 1.3, "current along z": 3.7}, "field along y": {"current along x": 1.8, "current along y": 0.9, "current along z": 2.5}, "field along z": {"current along x": 2.2, "current along y": 2.5, "current along z": 1.9}}}, "Fermi_surface": {"r²SCAN": {"rho_lambda_1e-16_ohm_m2": {"along a": 10.9, "along b": 12.4, "along c": 22.3, "mean": 13.8}, "mean_speed_1e5_m_s": 5.54, "ballistic_conductance_1e15_S_m2": {"(001)": 0.398, "(100)": 0.599, "(010)": 0.563, "(110)": 0.61, "(101)": 0.548, "(011)": 0.529, "(111)": 0.573}}, "PBEsol": {"rho_lambda_1e-16_ohm_m2": {"along a": 10.7, "along b": 12.2, "along c": 22.3, "mean": 13.6}, "mean_speed_1e5_m_s": 5.3, "ballistic_conductance_1e15_S_m2": {"(001)": 0.404, "(100)": 0.61, "(010)": 0.57, "(110)": 0.619, "(101)": 0.553, "(011)": 0.535, "(111)": 0.581}}, "LAK": {"rho_lambda_1e-16_ohm_m2": {"along a": 11.1, "along b": 12.3, "along c": 22.7, "mean": 13.9}, "mean_speed_1e5_m_s": 5.59, "ballistic_conductance_1e15_S_m2": {"(001)": 0.389, "(100)": 0.59, "(010)": 0.562, "(110)": 0.606, "(101)": 0.543, "(011)": 0.528, "(111)": 0.57}}, "HSE06": {"rho_lambda_1e-16_ohm_m2": {"along a": 11.1, "along b": 12.9, "along c": 22.1, "mean": 14.1}, "mean_speed_1e5_m_s": 6.3, "ballistic_conductance_1e15_S_m2": {"(001)": 0.392, "(100)": 0.585, "(010)": 0.542, "(110)": 0.59, "(101)": 0.541, "(011)": 0.513, "(111)": 0.557}}, "r²SCAN with spin–orbit coupling": {"rho_lambda_1e-16_ohm_m2": {"along a": 11.1, "along b": 12.4, "along c": 23.6, "mean": 14.1}, "mean_speed_1e5_m_s": 5.41, "ballistic_conductance_1e15_S_m2": {"(001)": 0.379, "(100)": 0.586, "(010)": 0.555, "(110)": 0.601, "(101)": 0.534, "(011)": 0.52, "(111)": 0.564}}}, "at_0_K": {"Hall_coefficient_1e-10_m3_C": {"r²SCAN": {"equal_mean_free_paths": {"field along a": -0.646, "field along b": 0.04, "field along c": -0.249, "mean": -0.285}, "equal_relaxation_times": {"field along a": 2.22, "field along b": -0.18, "field along c": -0.068, "mean": 0.658}}}, "largest_change_of_a_component_with_finer_meshes_and_sheets_in_r²SCAN": {"equal_mean_free_paths": {"1e-10_m3_C": 0.063, "percent_of_the_largest_component": 9.7}, "equal_relaxation_times": {"1e-10_m3_C": 0.003, "percent_of_the_largest_component": 0.1}}}, "copper_calculated_likewise": {"Hall_coefficient_at_295_K_1e-10_m3_C": {"with_the_phonons'_scattering": {"r²SCAN": -0.399, "PBEsol": -0.389, "RPBE": -0.477}, "equal_mean_free_paths": {"r²SCAN": -0.357, "PBEsol": -0.358, "LAK": -0.35, "HSE06": -0.375}, "equal_relaxation_times": {"r²SCAN": -0.452, "PBEsol": -0.453, "LAK": -0.444, "HSE06": -0.472}}, "transverse_magnetoresistance_at_100_T_nm_percent": {"r²SCAN": 0.027, "PBEsol": 0.027, "LAK": 0.027, "HSE06": 0.028}}, "structure_in_r²SCAN": {"conventional_cell": {"lengths_A": [6.7428, 4.3975, 7.537], "angles_deg": [90.0, 90.0, 90.0]}, "primitive_vectors_A": [[6.7428, 0.0, 0.0], [0.0, 4.3975, 0.0], [0.0, 0.0, 7.537]], "fractional_sites": [["Lu", 0.0129, 0.25, 0.2026], ["Lu", 0.4871, 0.75, 0.7026], ["Lu", 0.9871, 0.75, 0.7974], ["Lu", 0.5129, 0.25, 0.2974], ["Pd", 0.2809, 0.25, 0.9064], ["Pd", 0.2191, 0.75, 0.4064], ["Pd", 0.7191, 0.75, 0.0936], ["Pd", 0.7809, 0.25, 0.5936], ["Ga", 0.1833, 0.25, 0.5779], ["Ga", 0.3167, 0.75, 0.0779], ["Ga", 0.8167, 0.75, 0.4221], ["Ga", 0.6833, 0.25, 0.9221]]}, "notes_on_the_results": {"doubts": ["In HSE06 the program warned of a possible lower state, with a gap or unpaired spins, though true metals can get that warning too. None was searched for.", "For a field along at least one axis, the Hall coefficient's sign depends on the scattering.", "At 0 K, finer settings move r²SCAN's Hall tensor for equal paths by over 5% of its largest component.", "In r²SCAN its bands' parts of the mean Hall coefficient for equal paths nearly cancel, so unequal scattering could change even its sign.", "In r²SCAN its ρλ differs 2-fold between directions, so a polycrystal's Hall coefficient can lie far from this mean."]}, "run_times": ["r²SCAN relaxation of the crystal, with a search for lower electronic states, in our DFT code (12 atoms): 358 s on 32 vCPUs (AMD EPYC 9755).", "r²SCAN Fermi sheets at 295 K, with their orbits in a magnetic field, in our DFT code (12 atoms): 590 s on 16 vCPUs (Intel Xeon).", "r²SCAN Fermi sheets at 0 K, with their orbits in a magnetic field, in our DFT code, 2 runs (12 atoms): 54 to 156 s each on 16 vCPUs (Intel Xeon).", "PBEsol Fermi sheets at 295 K, with their orbits in a magnetic field, in our DFT code (12 atoms): 317 s on 16 vCPUs (AMD EPYC).", "LAK Fermi sheets at 295 K, with their orbits in a magnetic field, in our DFT code (12 atoms): 384 s on 16 vCPUs (Intel Xeon).", "HSE06 Fermi sheets at 295 K, with their orbits in a magnetic field, in our DFT code (12 atoms): 858 s on 16 vCPUs (Intel Xeon).", "r²SCAN with spin–orbit coupling Fermi sheets at 295 K, with their orbits in a magnetic field, in our DFT code, in which at least one calculation stopped for want of memory: 375 s on 16 vCPUs (AMD EPYC).", "r²SCAN with spin–orbit coupling Fermi sheets at 295 K, with their orbits in a magnetic field, in our DFT code (12 atoms): 219 s on 16 vCPUs (AMD EPYC).", "r²SCAN with spin–orbit coupling Fermi sheets at 295 K, for the sum over their triangles, in our DFT code, in which at least one calculation stopped for want of memory: 855 s on 16 vCPUs (Intel Xeon).", "r²SCAN with spin–orbit coupling Fermi sheets at 295 K, for the sum over their triangles, in our DFT code (12 atoms): 2,090 s on 32 vCPUs (AMD EPYC)."]}